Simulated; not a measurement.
{"property": "adsorption energy", "adsorbate": "C4F6", "adsorbate_name": "hexafluorobutadiene", "adsorbate_formula": "C4F6", "surface": "bare Cu₂O(111)", "series": ["Adsorption of the fluorocarbons on bare Cu₂O(111), changing the carbon frame", "Adsorption of C4F6 on bare oxides, changing the oxide"], "definition": "The energy of the slab with one adsorbate, less those of the relaxed clean slab and the free adsorbate, so that a negative one means binding. It has no zero-point, thermal or spin–orbit term.", "method": "Plane-wave PAW DFT, with a dipole correction and Gaussian smearing of 0.01 eV, extrapolated to none. r²SCAN+rVV10 relaxed the slabs at a cutoff of 570 eV with the Γ point. rev-vdW-DF2, RPBE-D3, HSE06-D3 and ωB97M-V are self-consistent single points on those structures, at 510 eV (570 for ωB97M-V). D3 is the dftd3 library's, with zero damping for RPBE and Becke–Johnson damping for HSE06. The free adsorbate is in a box, at Γ, relaxed from a conformer that the learned potential OrbMol chose. The DFT code's cutoffs are the middle of a smooth edge, and its single points have its search for lower electronic states. The slab's runs have no spin, and that with the adsorbate was tested for a magnetic state.", "slab": "The slab was cut from the bulk crystal, with 4 trilayers, of which the lowest 2 are held. Its back is bare and relaxed. Its cell has 32 O and 64 Cu, and one adsorbate on one side, which is 0.81 per nm².", "search": "The learned potential PET-MAD with D3 and another learned potential proposed poses from 240 starts and 64 further moves. DFT took a few steps in 10 trials, and went on to relax 5. The search was for the whole molecule, and didn't look for its reactions, whose products may lie much lower. Starts were put in contact, so a barrier may lie between the gas and a structure here.", "known_errors": "Against 25 measured energies of small molecules on bare MgO, TiO₂ and ZnO, r²SCAN+rVV10 passed our check. It missed them by 0.12 eV on average (20% of their mean), always binding too strongly, and changes between like cases by 0.08 eV (23%). The other methods' errors in the energies were 9% in rev-vdW-DF2, 17% in RPBE-D3, 24% in HSE06-D3 and 19% in ωB97M-V. None of those adsorbates had F, so this case counts as unchecked. In 76 adsorptions of molecules on silicon and, less often, its oxide and nitride, mostly weak ones, the mean differences from our values corrected to CCSD(T) were 8% (0.05 eV) for r²SCAN+rVV10, 10% for rev-vdW-DF2, 12% for ωB97M-V, 15% for RPBE-D3 and 17% for HSE06-D3. In 70 random cases, two searches that were at least as thorough as this one differed by over 0.05 eV in five (by up to 1.2 eV, or about 50%), and in a sixth only one of them found a minimum with the molecule whole. So a lower structure is missed in a few per cent or more. In 25 cases, 1.3 to 2 times the area moved the energy by 0.02 eV on average (1%), and 0.19 at most. In 27 cases on nine crystalline faces, a slab half as thick again moved it by 0.01 eV on average (1%) and 0.08 at most, but on rutile TiO₂(110) the thickness moved it by up to 0.3 eV (12%).", "notes": ["This is the stoichiometric face, whose singly bonded Cu have sunk sideways, 1.6 Å from their sites, and move easily. A face without them may be more stable, and wasn't tried.", "The energies here count from a higher, metastable form."], "adsorption_energy_eV": {"r²SCAN+rVV10": -2.43, "rev-vdW-DF2": -1.94, "RPBE-D3": -2.03, "HSE06-D3": -2.27, "ωB97M-V": -2.18}, "agreement": "The 5 functionals agree on the sign. They span 0.49 eV, or 20% of r²SCAN+rVV10's value.", "in_r²SCAN+rVV10": {"geometry": {"about": "A bond here is a distance within 0.4 Å of the sum of two covalent radii, or 0.3 Å with H.", "binding": "2 of its C are each bonded to 1 O of the surface. Within the slab 4 Cu–O bonds opened and 3 Cu–O bonds formed.", "bonds_to_the_surface": {"adsorbate C (which had bonds to 1 C and 2 F) to surface O (which had bonds to 4 Cu)": {"ang": [1.31], "bond_index_ICOBI": [1.18]}, "adsorbate C (which had bonds to 1 C and 2 F) to surface O (which had bonds to 3 Cu)": {"ang": [1.38], "bond_index_ICOBI": [1.0]}}, "height_of_its_lowest_C_over_the_outermost_O_ang": 1.44, "its_most_changed_bonds_free_and_adsorbed_ang": {"C–C": [[1.333, 1.515], [1.333, 1.515], [1.437, 1.335]], "C–F": [[1.312, 1.406], [1.309, 1.367], [1.308, 1.363], [1.312, 1.35]]}, "largest_move_in_the_slab_but_for_H_ang": {"O": 3.79}, "shortest_distance_to_its_periodic_images_ang": 7.29}, "parts_of_the_energy_eV": {"straining_the_slab": 3.74, "straining_the_adsorbate": 3.32, "joining_the_two_in_those_shapes": -9.49}, "rVV10's_term_within_the_whole_eV": -0.51, "bader_charges_e": {"net_on_the_adsorbate's_atoms": 0.95, "at_its_closest_bonds_before_and_after": {"surface O (which had bonds to 4 Cu)": [-1.14, -1.2], "adsorbate C (which had bonds to 1 C and 2 F)": [1.26, 1.9], "surface O (which had bonds to 3 Cu)": [-1.08, -1.17]}}, "dipole_of_the_free_adsorbate_debye": 1.0, "shift_of_the_vacuum_level_on_adsorption_eV": 0.5, "other_relaxed_structures": [{"binding": "2 of its C are each bonded to 1 O of the surface. Within the slab 3 Cu–O bonds opened and 1 Cu–O bond formed.", "closest_bonds": ["adsorbate C (which had bonds to 1 C and 2 F) to surface O (which had bonds to 4 Cu), 1.32 Å", "adsorbate C (which had bonds to 1 C and 2 F) to surface O (which had bonds to 3 Cu), 1.39 Å"], "energy_from_the_same_zero_eV": -2.02}, {"binding": "1 of its C is bonded to 1 Cu of the surface; 1 of its C is bonded to 1 O of the surface. Within the slab 2 Cu–O bonds opened and 1 Cu–O bond formed.", "closest_bonds": ["adsorbate C (which had bonds to 1 C and 2 F) to surface Cu (which had bonds to 1 O), 1.91 Å", "adsorbate C (which had bonds to 1 C and 2 F) to surface O (which had bonds to 3 Cu), 1.33 Å"], "energy_from_the_same_zero_eV": -1.99}, {"binding": "It has become C4F6O (with O from the slab, bonded to the surface's Cu). Within the slab 3 Cu–O bonds opened and 1 Cu–O bond formed.", "energy_from_the_same_zero_eV": -2.05}], "structure": {"about": "In Å, from the slab's nearest atom, with z along the outward normal.", "cell_ang": [[11.965, 0.0, 0.0], [-5.982, 10.362, 0.0], [0.0, 0.0, 30.0]], "adsorbate": ["F 0.01 -0.75 2.07", "C -0.67 -0.70 0.88", "F -0.81 -2.04 0.49", "C -2.05 -0.15 1.16", "F -1.98 1.08 1.68", "C -3.26 -0.63 0.88", "F -4.32 0.15 1.13", "C -3.64 -1.95 0.24", "F -5.00 -2.04 0.29", "F -3.18 -3.02 0.91"], "nearest_atoms_of_the_slab": ["O 0.00 0.00 0.00", "O -3.26 -2.04 -1.09", "Cu -4.52 -3.28 -2.02", "Cu -0.28 -0.29 -1.77", "Cu -1.95 -3.33 -1.73", "Cu -3.29 -0.27 -2.08", "O -6.33 -3.76 -2.00", "Cu 1.03 -3.17 -1.88", "O -0.42 -4.35 -2.00", "Cu -1.85 1.62 -1.83", "Cu -4.29 2.08 -1.84", "Cu -6.16 0.61 -1.91", "O -0.91 3.15 -1.05", "O -6.13 2.39 -1.21", "O 2.43 -2.10 -1.48", "Cu -7.99 -2.95 -1.87", "Cu -3.18 1.33 -3.81"]}}, "orbital_levels_from_the_vacuum_eV": {"about": "A thin slab's edges differ from a thick crystal's, and may be those of either face. An empty level within 1.2 eV of the vacuum is left out.", "r²SCAN+rVV10": {"clean_slab_over_the_whole_zone": {"highest_filled": -5.16, "lowest_empty": -4.29}, "free_adsorbate": {"highest_filled": -6.39, "lowest_empty": -1.8}, "with_the_adsorbate_on_the_mesh": {"highest_filled": -5.57, "lowest_empty": -4.83, "shares_of_those_on_the_adsorbate": [0.0, 0.02]}}, "HSE06": {"clean_slab_over_the_whole_zone": {"highest_filled": -5.8, "lowest_empty": -3.76}, "free_adsorbate": {"highest_filled": -7.12, "lowest_empty": -1.49}, "with_the_adsorbate_on_the_mesh": {"highest_filled": -6.18, "lowest_empty": -4.54, "shares_of_those_on_the_adsorbate": [0.0, 0.02]}}}, "runs_below": "They are those on the slab with its adsorbate, and any that ran out of memory. The references' had like inputs, and are left out with their warnings. The first steps were stopped after six on purpose, which the DFT code can call a failure.", "run_times": ["relaxations with a learned potential, and not DFT (106 atoms): 36 s on one shared H100.", "search for poses with the learned potential PET-MAD-S 1.6.0 and D3 (106 atoms): 1,417 s on 16 vCPUs (Intel Xeon).", "r²SCAN+rVV10 first steps from several poses in the DFT code, 3 runs (106 atoms): 435 to 1,530 s each on 8 vCPUs (Intel Xeon).", "r²SCAN+rVV10 relaxation, 5 runs (106 atoms): 124 to 728 s each on 8 vCPUs (AMD EPYC, Intel Xeon).", "r²SCAN+rVV10 single point, 3 runs (106 atoms): 531 to 2,076 s each on 8 vCPUs (AMD EPYC, Intel Xeon).", "run in the DFT code that needed more memory, 2 runs: 340 to 1,126 s each on 8 vCPUs (AMD EPYC).", "r²SCAN+rVV10 single point (106 atoms): 1,393 s on 16 vCPUs (Intel Xeon).", "rev-vdW-DF2 and RPBE single points (106 atoms): 113 s on 8 vCPUs (Intel Xeon).", "HSE06 single point (106 atoms): 654 s on 8 vCPUs (AMD EPYC).", "ωB97M-V single point (106 atoms): 1,596 s on 16 vCPUs (Intel Xeon)."]}